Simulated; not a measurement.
{"formula": "SrMg2PtAu", "space_group": "I4mm", "property": "surface energy and work function", "of": {"face": "(1 0 1)", "terminations": ["half a plane of Sr, with Mg at 0.98 Å beneath it as cut", "half a plane of Sr, with Mg at 1.06 Å beneath it as cut"]}, "method": {"name": "r²SCAN on a slab", "program": "dft", "known_error": "In our r²SCAN tests, work functions were 0.2 eV too low on average and up to 0.7 (37 faces of 16 crystals), and five elements' mean surface energies within 21% of measurement; compounds' are untested."}, "notes": ["The surface stress is rough: in our test on one face of a metal, it went from 0.8 to 1.9 N/m with the mesh and the thickness.", "The cut leaves half of one plane on each side, and a face that ends in a whole plane can have very different values.", "The cut breaks 14.4 Sr–Mg (3.62 to 3.82 Å), 7.2 Mg–Mg (3.05 Å), 7.2 Sr–Au (3.36 Å), 7.2 Sr–Pt (3.33 Å), 3.6 Mg–Au (2.78 Å) and 3.6 Mg–Pt (2.67 Å) bonds per nm², for the two new faces together.", "The slab's two sides differ, so its energy and stress are their means, and any pair of numbers is in the order of the terminations.", "The slab is bare and stoichiometric. A learned potential (PET-OMat) chose its cut and starting positions, from which r²SCAN relaxed it, with its middle held. A reconstruction may have been missed, and no other thickness was tried.", "The values leave out spin–orbit coupling."], "structure": {"cell": {"a": 4.319, "c": 12.112}, "sites": [["Sr", "2a", 0, 0, 0], ["Mg", "4b", 0, 0.5, 0.2403], ["Pt", "2a", 0, 0, 0.6106], ["Au", "2a", 0, 0, 0.3845]], "relaxed_in": "r²SCAN", "starting_structure": "a calculated one from the Open Quantum Materials Database", "slab": {"atoms": 40, "thickness_A": 16.3, "surface_cell": {"a": 4.32, "b": 12.86, "gamma": 90.0}}}, "values": {"mean_surface_energy_J_per_m2": 0.94, "work_function_eV": [2.86, 2.86], "mean_tensile_surface_stress_averaged_over_directions_N_per_m": 0.6, "outer_atoms_move_out_from_slab_middle_A": [{"Sr": -0.3}, {"Sr": -0.3}]}, "ground_state": {"method": "r²SCAN", "program": "dft", "energy_above_hull_meV_per_atom": 10, "magnetic_order": "none"}, "notes_on_the_results": {"notes": ["Another cut of this face gives 0.96 J/m², as the mean of its two sides."]}, "run_times": {"this_property": ["The learned potential PET-OMat, first guess at the structure, which DFT may not use (5 atoms): 11 s on 4 vCPUs (AMD EPYC).", "The learned potential PET-OMat, screening and relaxations of candidate slabs, 3 runs (at most 112 atoms): from 29 s (1 face) to 1.8 min (12 faces) on 16 vCPUs, summing to 3.0 min.", "r²SCAN relaxation in a fixed cell, 5 runs (cell with vacuum): from 12 s (15 atoms, 81 k-points, 4 steps) to 2.7 min (40 atoms, 27 k-points, 5 steps) on 16 vCPUs, summing to 6.1 min.", "r²SCAN single point, 7 runs: from 12 s (15 atoms, 169 k-points, cell with vacuum) to 75 s (20 atoms, 104 k-points, cell with vacuum) on 16 vCPUs, summing to 5.1 min.", "r²SCAN single point, 3 runs (5 atoms): from 80 s (1,859 k-points) to 2.4 min (1,716 k-points) on 4 vCPUs (Intel Xeon), summing to 6.0 min.", "Together these used 4.2 vCPU-hours.", "These runs were for 5 cuts of its faces together."]}}